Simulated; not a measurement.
{"formula": "Sr2Ir3As4", "space_group": "Fmmm", "property": "plasma frequency and Fermi velocity", "method": {"name": "r²SCAN", "program": "The DFT code and BoltzTraP2 26.3.1", "known_error": "In our tests on 28 metals, its plasma frequencies missed the measured ones by 13% in the median and were mostly too high, most of all in the magnets Fe and FeSn, at 1.7 and 2.6 times the measured."}, "notes": ["BoltzTraP2 interpolated the bands from 221 irreducible k-points. The sums over the Fermi surface are at 300 K, without spin–orbit coupling. The plasma frequency is Drude's, unscreened. All electrons are taken to have one mean free path λ, which isn't calculated. Correlations that make electrons heavier are left out."], "structure": {"cell": {"a": 5.778, "b": 10.045, "c": 13.303}, "sites": [["Sr", "8i", 0, 0, 0.3626], ["Ir", "4a", 0, 0, 0], ["Ir", "8e", 0.25, 0.25, 0], ["As", "16m", 0, 0.1621, 0.138]], "relaxed_in": "r²SCAN", "starting_structure": "a calculated one from the Alexandria database"}, "values": {"plasma_frequency_eV": 2.16, "rms_fermi_velocity_1e5_m_per_s": 2.55, "resistivity_times_mean_free_path_1e-16_ohm_m2": 28.3, "lowest_plasma_frequency_eV": 1.98, "highest_plasma_frequency_eV": 2.35, "resistivity_times_mean_free_path_along_best_axis_1e-16_ohm_m2": 25.3, "resistivity_times_mean_free_path_along_worst_axis_1e-16_ohm_m2": 31.6}, "ground_state": {"method": "r²SCAN", "program": "dft", "energy_above_hull_meV_per_atom": 82, "magnetic_order": "none"}, "notes_on_the_results": {"notes": ["The plasma frequency is 2.35 eV along c, 2.14 along a and 1.98 along b, with a root mean square of 2.16. On their own k-mesh, these sums have 0.59 states per eV and atom at the Fermi level.", "The resistivity times λ is 25.3 × 10⁻¹⁶ Ω m² along c, 28.9 along a and 31.6 along b, with a harmonic mean of 28.3."]}, "run_times": {"this_property": ["r²SCAN single point with band energies, 3 runs (9 atoms, 240 k-points): from 10 s (bands at 95 k-points) to 22 s (bands at 320 k-points) on 16 vCPUs (AMD EPYC), summing to 45 s.", "BoltzTraP2, band interpolation and Boltzmann transport, 2 runs (9 atoms, 4 bands): 3 s (95 irreducible k-points) and 4 s (221 irreducible k-points) on 4 vCPUs (AMD EPYC).", "Together these used 12 vCPU-minutes."]}}